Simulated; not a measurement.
{"formula": "Ag2FeF8", "space_group": "P-3m1", "property": "electric field gradients and quadrupole couplings", "method": {"name": "r²SCAN+U (U = 2.5 eV on Fe)", "program": "dft", "known_error": "In our tests on 74 crystals, none a known magnet or with a U, 83 quadrupole couplings lay typically 10% from the measured ones, but small ones can be far off, and in four salts with nearly degenerate d orbitals Fe's Mössbauer splittings were mostly 1.6 to 3 times too large."}, "notes": ["The gradients are for atoms at rest. Vzz is the tensor's principal value of largest size. A site's number counts its element's sites in the structure's order.", "The gradients are those of the magnetic state, whose order, uneven filling of the orbitals or slight distortion can give a site a gradient or an asymmetry that the structure's symmetry forbids. Where it makes a site's atoms differ, the largest is given.", "The remaining notes are on the crystal's structure and ground state.", "r²SCAN+U can choose the wrong magnetic order, or give one to a crystal that really has none."], "caution": "Some of these results are doubtful; see the notes after them.", "structure": {"cell": {"a": 6.439, "c": 4.159}, "sites": [["Ag", "2d", "1/3", "2/3", 0.251], ["Fe", "1a", 0, 0, 0], ["F", "2d", "1/3", "2/3", 0.7497], ["F", "6i", 0.1396, 0.8604, 0.242]], "relaxed_in": "r²SCAN+U (U = 2.5 eV on Fe)", "starting_structure": "a calculated one from the Alexandria database"}, "values": {"sites": {"Ag": {"Vzz_1e21_V_per_m2": 15.2, "asymmetry": 0.0, "Vzz_axis": "along c (towards a neighbouring F)"}, "Fe": {"Vzz_1e21_V_per_m2": 2.76, "asymmetry": 0.0}, "F1": {"Vzz_1e21_V_per_m2": 24.6, "asymmetry": 0.0}, "F2": {"Vzz_1e21_V_per_m2": 18.6, "asymmetry": 0.04}}}, "ground_state": {"method": "r²SCAN+U", "program": "dft", "energy_above_hull_meV_per_atom": 147, "magnetic_order": "antiferromagnetic"}, "notes_on_the_results": {"notes": ["By Löwdin's projections, Ag's d orbitals hold 9.31 electrons, and dxy + dx²−y² − (dxz + dyz)/2 − dz² is +0.41, with z along the axis of Vzz. These counts move charge from anions to cations, so they compare only between sites with like neighbours, and to about 0.03 electron. A positive imbalance makes Vzz more positive, but uneven p orbitals, which aren't counted, often outweigh it.", "At Fe, F1 and F2, a coarser mesh of k-points may change the gradient by up to a quarter, or by 0.04 × 10²¹ V/m² where it is small.", "The remaining notes are on the crystal's structure and ground state.", "The electrons with a U may settle in several states, and this is the lowest that a search found in this cell.", "The crystal comes out as a metal with its U, which suits insulators: a U favours moments, and an order of charges or orbitals that would open a gap can be missed."]}, "run_times": {"this_property": ["r²SCAN+U single point with electric field gradients, 2 runs (22 atoms, spin-polarised): 48 s (384 k-points) and 85 s (800 k-points) on 16 vCPUs (AMD EPYC).", "r²SCAN+U single point (22 atoms, 384 k-points, spin-polarised): 60 s on 16 vCPUs (AMD EPYC).", "Together these used 51 vCPU-minutes."]}}